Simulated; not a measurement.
{"film": "amorphous Ga–Zn oxide (Ga:Zn = 5:1)", "defect": "an oxygen vacancy", "method": "Plane-wave PAW DFT in VASP 6.6.1, with the potentials In_d, Ga_d_GW, Zn, O and H, at 450 eV, in a periodic amorphous cell of about 72 metal atoms, made self-consistent at the one k-point (¼, ¼, ¼). Each run begins with a rough one in PBEsol, which in a charged cell gives a BRMIX warning, as it starts from neutral atoms. Every run is a single point at a structure that r²SCAN relaxed in our DFT code, in a cell that a learned potential had quenched. A defect's structure is a minimum from a search about one site. It needn't be the lowest there, nor its charge the stable one. The cell has one defect for about 100 O, and a uniform background cancels any charge. Its O are matched to the perfect film's by the least movement, which also names any vacant site, and a distance from the defect is from the nearest of that site and its H. r²SCAN and LAK are meta-GGAs, and HSE06 is a screened hybrid. A quadrupole coupling, as NMR sees it, is C_Q = eQV_zz/h, where V_zz is the largest principal value in size of the electric field gradient at the nucleus, with the atoms at rest and no spin. η is that tensor's asymmetry, from 0 to 1, and near 1 the sign of C_Q means little. Q is 2.85783 for ²H, −25.58 for ¹⁷O, 772 for ¹¹⁵In, 107 for ⁷¹Ga and 122 for ⁶⁷Zn, in mb (Pyykkö, Mol. Phys. 116, 1328, 2018), the last good to 8%. The cores are frozen, so their polarisation is left out. The atoms described are any H, any hydroxyl's O, the nearest metal to any H on metal and, where electrons are trapped, the nearby metal or pair of metals whose spheres gain most s electrons in r²SCAN. Beside an H, those must also match the metals that hold the electrons in our DFT code. If that leaves no O or no metal, the most changed one is added, which is that within 4 Å whose 1s level the defect moves most, up or down. In, Ga and Zn count as bonded to O within 2.65, 2.35 and 2.5 Å, and to H within 2.45, 2.2 and 2.25, and H to O within 1.3.", "film's_making": "The film is modelled by 8 cubic, periodic and stoichiometric cells of 174 atoms, with no surface and no hydrogen of their own. A learned potential cooled each from a melt, at 10 K/ps from 1,900 to 700 K, at no pressure. r²SCAN relaxed the cells to zero pressure, though a cube keeps a shear stress of about 1 GPa, and aged them: it put a vacancy (neutral, and +2) or a proton at each O, or a hydride beside each metal atom, relaxed, undid that and relaxed again, and kept any form that was over 0.04 eV lower with no O–O or metal–metal bond. A wider search can still find lower ones. A sputtered or ALD film isn't made so, and its structure may differ.", "known_errors": "Against PySCF's r²SCAN with all electrons in 11 small molecules, the gradients at In, Ga and Zn were on average 10 to 12% too small with the usual potentials, and 2 to 4% with semicore ones, which free the next s and p shells. With either they were about 4% too small at O, and 3% too large at H. In four cells of amorphous InGaZnO₄, semicore potentials raised In's by 10%, Ga's by 9% and Zn's by 4%. No value here is corrected for that. In five defects' cells with the usual potentials, a cutoff of 600 eV or four k-points moved an element's in r²SCAN by under 1% on average. No larger cell was tried, and no second code has repeated a film.", "lab_check": "Against seven measured couplings of Zn, Ga and O in crystalline oxides and hydroxides, r²SCAN's median miss was 20%, which misses our bar of 15%, LAK's 20% and HSE06's 18%. r²SCAN's were 20 to 26% too small at three Ga, 43% at the one Zn, and up to 17% too large at three O. With semicore potentials, which we tried afterwards, its median miss was 18%. We found none at In or H, or in a film.", "series": "Quadrupole couplings: oxygen vacancies in amorphous Ga–Zn oxide (Ga:Zn = 5:1)", "cell": {"name": "cell 4, site 147", "atoms_with_no_defect": "Ga60 Zn12 O102", "side_Å": 12.78, "film's_density_g/cm³": 5.2}, "charge": "0", "metals_about_the_vacant_site_in_the_perfect_film": "Ga3", "atoms_within_4_Å_of_the_defect_or_described_below,_by_their_numbers_in_this_cell,_xyz_in_Å": "the vacant site: 0.00 0.00 0.00; Ga 9: 0.46 -0.94 -0.62; Ga 26: -1.65 0.12 0.18; O 137: 0.82 0.76 -1.55; O 148: 1.57 -1.56 0.76; O 121: -1.22 1.52 1.29; Ga 52: 0.48 2.09 1.44; O 112: -2.20 1.02 -1.63; O 155: 1.22 -1.97 -2.02; Ga 50: 2.44 1.53 -1.08; O 86: 1.67 0.97 2.40; Ga 49: -0.57 1.20 -2.79; O 141: -1.03 -0.76 -2.96; Zn 68: 2.98 -0.29 1.38; O 104: 1.99 2.64 0.41; Ga 7: 1.02 -2.45 2.23; O 157: -3.42 -0.37 0.81; O 113: 3.50 0.21 -0.43; O 74: 0.06 -1.37 3.38; O 146: -2.92 -1.90 -1.26; Ga 57: -2.84 -0.73 -2.66; Ga 39: -0.16 -2.32 -3.23", "about_this_form": ["The film doesn't go back once this defect is undone, so its changes include a lasting rearrangement."], "nuclei": [{"nucleus": "¹⁷O of atom 121", "is": "the most changed O within 4 Å", "neighbours_(and_how_many_O_each_metal_has)": "Ga at 1.80 Å (4 O), Ga at 1.84 Å (3 O)", "from_the_defect_Å": 2.34, "in_the_perfect_film": "Ga at 1.83 Å (4 O), Ga at 1.87 Å (4 O), Ga at 1.99 Å (5 O)", "moved_from_there_Å": 0.35, "in_the_perfect_film_in_r²SCAN": {"C_Q_MHz": 5.52, "η": 0.39}, "C_Q_MHz": {"r²SCAN": 5.35, "LAK": 4.98, "HSE06": 5.56}, "η": {"r²SCAN": 0.77, "LAK": 0.79, "HSE06": 0.79}}, {"nucleus": "⁷¹Ga of atom 26", "is": "a metal with a share of the trapped electrons", "neighbours": "O at 1.84, 1.93 and 2.10 Å; nearest metal Ga at 2.49 Å", "from_the_defect_Å": 1.67, "in_the_perfect_film": "O at 1.83, 1.87, 1.89 and 1.89 Å; nearest metal Ga at 2.76 Å", "moved_from_there_Å": 0.49, "s_electrons_gained_in_r²SCAN": 0.12, "in_the_perfect_film_in_r²SCAN": {"C_Q_MHz": 18.2, "η": 0.72}, "C_Q_MHz": {"r²SCAN": 27.6, "LAK": 28.4, "HSE06": 28.9}, "η": {"r²SCAN": 0.88, "LAK": 0.91, "HSE06": 0.89}}, {"nucleus": "⁷¹Ga of atom 9", "is": "a metal with a share of the trapped electrons", "neighbours": "O at 1.88, 1.90 and 1.97 Å; nearest metal Ga at 2.49 Å", "from_the_defect_Å": 1.21, "in_the_perfect_film": "O at 1.81, 1.83, 1.88 and 1.90 Å; nearest metal Zn at 2.84 Å", "moved_from_there_Å": 1.01, "s_electrons_gained_in_r²SCAN": 0.08, "in_the_perfect_film_in_r²SCAN": {"C_Q_MHz": -19.1, "η": 0.44}, "C_Q_MHz": {"r²SCAN": 26.4, "LAK": 27.1, "HSE06": 27.3}, "η": {"r²SCAN": 0.71, "LAK": 0.77, "HSE06": 0.73}}], "other_atoms_within_4_Å": {"columns": "the atom (and its neighbours), its distance from the defect in Å, C_Q in MHz in the perfect film in r²SCAN, the same here in r²SCAN, LAK and HSE06, and η here in r²SCAN", "rows": ["O 137 (Ga3) 1.91 5.31 5.55 5.19 5.74 0.49", "O 148 (Ga2Zn) 2.34 4.38 5.24 4.92 5.41 0.80", "Ga 52 (4 O) 2.58 25.5 -25.3 -25.3 -26.6 0.43", "O 112 (Ga4) 2.93 -3.05 2.48 2.37 2.56 0.86", "O 155 (Ga3) 3.08 5.87 5.81 5.46 6.00 0.36", "Ga 50 (4 O) 3.08 -17.1 -12.9 -12.9 -13.5 0.60", "O 86 (Ga2Zn2) 3.08 2.72 3.16 2.98 3.29 0.17", "Ga 49 (5 O) 3.09 19.6 22.0 22.1 22.7 0.23", "O 141 (Ga3) 3.22 6.06 5.63 5.35 5.77 0.38", "Zn 68 (5 O) 3.30 14.8 12.1 12.4 12.3 0.91", "O 104 (Ga3Zn, was Ga3) 3.33 5.11 -3.71 -3.55 -3.81 0.90", "Ga 7 (4 O) 3.47 -13.0 -15.8 -15.9 -16.6 0.46", "O 157 (Ga3) 3.53 -4.80 5.34 4.92 5.60 0.54", "O 113 (Ga2Zn) 3.53 3.78 5.36 5.04 5.53 0.73", "O 74 (Ga2Zn) 3.65 4.68 5.36 4.93 5.58 0.36", "O 146 (Ga3) 3.70 3.99 4.36 4.16 4.52 0.61", "Ga 57 (5 O) 3.96 19.8 -18.6 -18.8 -19.3 0.82", "Ga 39 (4 O) 3.98 7.2 8.3 8.4 8.6 0.61"]}, "run_times": ["r²SCAN ground state, with core levels and field gradients, in VASP, 2 runs (173 to 174 atoms): 527 to 567 s each on 16 vCPUs (Intel Xeon).", "LAK ground state, with core levels and field gradients, in VASP (173 atoms): 763 s on 16 vCPUs (AMD EPYC).", "HSE06 ground state, with core levels and field gradients, in VASP (173 atoms): 4,126 s on 16 vCPUs (AMD EPYC)."]}